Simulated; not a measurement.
{"formula": "AgGa(SO4)2", "space_group": "C2/m", "property": "band gap", "method": {"name": "HSE06, without phonons or spin–orbit coupling, but for the values that name the coupling", "program": "dft"}, "notes": ["HSE06's band edges were sought on its k-mesh, at points where the ground state's bands lie at or near their edges, and where its own levels pointed to a narrower gap. So a place that symmetry doesn't fix is usually taken from those bands, and is only rough.", "Coordinates of k are in the reciprocal axes of the conventional cell."], "values": {"band_gap_eV": 4.98, "gap_type": "indirect", "valence_top_at": "near k = (0, 0.66, 0.5)", "conduction_bottom_at": "Γ", "least_direct_gap_eV": 5.16, "least_direct_gap_at": "Γ", "band_gap_with_spin_orbit_eV": 4.92}, "structure": {"cell": {"a": 7.945, "b": 5.131, "c": 7.265, "beta": 91.77}, "sites": [["Ag", "2a", 0, 0, 0], ["Ga", "2c", 0, 0, 0.5], ["S", "4i", 0.3608, 0, 0.7129], ["O", "4i", 0.2386, 0, 0.5553], ["O", "4i", 0.2874, 0, 0.8919], ["O", "8j", 0.0291, 0.2645, 0.3056]], "relaxed_in": "r²SCAN", "starting_structure": "a calculated one from the Materials Project"}, "ground_state": {"method": "r²SCAN", "program": "dft", "energy_above_hull_meV_per_atom": 0, "band_gap_eV": 3.51, "magnetic_order": "none"}, "notes_on_the_results": {"notes": ["The gap with spin–orbit coupling is HSE06's, less the 0.06 eV that the coupling takes from the gap in r²SCAN on this structure."], "on_the_method": {"known_error": "In our tests on crystals other than halides to which it gave 4 to 6 eV, HSE06 missed 14 measured band gaps by 0.4 eV on average, nearly always too narrow, and 28 edges of absorption by as much, either way."}}, "run_times": {"this_property": ["HSE06 single point with band energies (12 atoms, 48 k-points, bands at 4 k-points): 18 s on 16 vCPUs (AMD EPYC).", "r²SCAN+SOC single point with band energies (12 atoms, 60 k-points, with a search for the band edges over many further k-points): 11 s on 16 vCPUs (AMD EPYC).", "Together these used 7.7 vCPU-minutes.", "Of these, the runs added for a study of the band edges with spin–orbit coupling (methods run: r²SCAN+SOC) used 2.9 vCPU-minutes.", "A calculation may also rest on runs that weren't added for it."]}}